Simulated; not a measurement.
{"formula": "CrMnInC", "space_group": "P-3m1", "property": "magnetic ground state among collinear orders", "method": {"name": "r²SCAN", "program": "dft", "known_error": "On metals of V to Ni other than oxides and halides in our tests, it told rightly whether a magnet has a net moment or is an antiferromagnet in 82 of 96, made strong magnets' net moments 14% too large on average, and gave moments to 13 of 22 that have no magnetic order. Its competing phases and elements may have used any of our builds. Put on one zero, their energies agreed within 0.13 meV per atom in nine of ten, but about one magnetic run in fifty ended in another state."}, "notes": ["The moments are spins alone, and a site's is that within a sphere whose radius is about 0.4 of its atom's shortest bond.", "A label such as C2 counts that element's sites, in the structure's order.", "r²SCAN puts the magnetic metals Cr, Fe and Co too low in energy beside many of their compounds, so one that has been made can seem unstable, most of all where that element is among its competing phases.", "Plain r²SCAN's moments in the antiferromagnetic metals that we tested were about right where the measured ones are large, but 1 to 2 μB too high where those are about 2 μB or less. Plain r²SCAN also gives moments, small or large, to many metals that have no magnetic order."], "caution": "Some of these results are doubtful; see the notes after them.", "structure": {"cell": {"a": 3.058, "c": 13.204}, "sites": [["Cr", "2d", "1/3", "2/3", 0.0751], ["Mn", "2d", "1/3", "2/3", 0.4259], ["In", "2d", "1/3", "2/3", 0.7475], ["C", "1a", 0, 0, 0], ["C", "1b", 0, 0, 0.5]], "relaxed_in": "r²SCAN", "starting_structure": "a calculated one from the Open Quantum Materials Database"}, "values": {"magnetic_order": "antiferromagnetic", "kind_of_order_is_decided_in_this_method": true, "net_moment_μB_per_formula_unit": 0.0, "site_moments_μB": {"Cr": [2.15, -2.15], "Mn": [2.57, -2.57], "C2": [0.33, -0.33]}, "list_of_orders": [{"order": "the ground state's order (spins opposed in none of the Mn–Mn pairs at 2.63 Å, all of the Cr–Cr pairs at 2.66 Å and all of the Cr–Mn pairs at 4.63 Å)", "energy_meV_per_magnetic_atom": -122}, {"order": "spins opposed in none of the Mn–Mn pairs at 2.63 Å, all of the Cr–Cr pairs at 2.66 Å and half of the Cr–Mn pairs at 4.63 Å", "energy_meV_per_magnetic_atom": -111}, {"order": "spins opposed in all of the Mn–Mn pairs at 2.63 Å, all of the Cr–Cr pairs at 2.66 Å and none of the Cr–Mn pairs at 4.63 Å", "energy_meV_per_magnetic_atom": -49}, {"order": "Cr opposed to Mn (spins opposed in none of the Mn–Mn pairs at 2.63 Å, none of the Cr–Cr pairs at 2.66 Å and all of the Cr–Mn pairs at 4.63 Å)", "energy_meV_per_magnetic_atom": -21}, {"order": "parallel spins", "energy_meV_per_magnetic_atom": 0}]}, "ground_state": {"method": "r²SCAN", "program": "dft", "energy_above_hull_meV_per_atom": 12}, "notes_on_the_results": {"notes": ["By their coarse meshes of k-points, the list's energies can be several meV off.", "Spins are parallel out to 2.63 Å, and opposed in all of the Cr–Cr pairs at 2.66 Å and in none at 3.06 Å.", "This is the lowest state found from 31 collinear starts. The list's distances and energies, per Cr or Mn atom, are from rougher runs with fewer k-points, on one structure close to the final one. With the two compared states relaxed and with the full k-points, this state lies 107 meV per Cr or Mn atom below parallel spins. The list leaves out further states, from +22 up."]}}